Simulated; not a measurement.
{"formula": "Nd3CuSiS7", "space_group": "P6_3", "property": "phonon spectrum", "method": {"name": "harmonic phonons by finite displacements in r²SCAN", "program": "Our DFT code for the forces and phonopy 4.13 for the interpolation, with our own scripts for the force constants and sums", "known_error": "In our tests of r²SCAN on insulators without moments, the highest optical frequency at Γ, without any longitudinal shift, was typically 1.3% from the measured one (91 crystals) and the entropy at 298 K 1.2% (62), with nine in ten within about 6 and 4%, but one soft polar mode was 30% too low."}, "notes": ["The force constants are from frozen waves at 4 distinct wavevectors, on a superlattice that is at least 11 Å across.", "The LO–TO splitting is from Born charges and ε∞ found by perturbation theory in our DFT code with r²SCAN.", "The optical frequencies at Γ are without the shift of the longitudinal modes.", "The sums over the modes are given whether or not the crystal survives to each temperature, and leave out anharmonicity and thermal expansion.", "The sums also lack the part of the 4f electrons that are held in the core.", "An instability between the calculated wavevectors could be missed, as could a weak one to a uniform strain.", "The Debye temperature is that of a Debye spectrum with the same mean frequency, and can lie far from the usual one, which rests on the sound waves.", "The dispersion's lines are in the reciprocal axes of the conventional cell, and run from Γ up to the wave that doubles the primitive cell. A point with * is interpolated, which is least sure for the lowest branches, and can make a real mode imaginary. At ζ = 0 the longitudinal modes have their shift for that direction.", "Our tests of these vibrations against measurement had no crystal with a partly filled 4f shell in the core.", "The remaining notes are on the crystal's structure and ground state.", "Nd is calculated as trivalent, with its 4f electrons held in the core, so their moment and levels are left out. Its PAW file is pslibrary's, regenerated with an added f projector that was set by agreement with VASP.", "r²SCAN puts Cu's and Ag's filled d levels too high, so such a compound's gap is typically 0.6 to 1.1 eV too narrow, and can close."], "structure": {"cell": {"a": 10.19, "c": 5.782}, "sites": [["Nd", "6c", 0.1246, 0.357, 0], ["Cu", "2a", 0, 0, 0.4748], ["Si", "2b", "1/3", "2/3", 0.5871], ["S", "2b", "1/3", "2/3", 0.2238], ["S", "6c", 0.087, 0.2506, 0.4844], ["S", "6c", 0.113, 0.5881, 0.7292]], "relaxed_in": "r²SCAN", "starting_structure": "a calculated one from the Materials Project"}, "values": {"has_imaginary_modes": false, "highest_frequency_cm-1": 567, "optical_frequencies_at_gamma_cm-1": [54, 75, 80, 80, 83, 83, 89, 90, 90, 95, 97, 109, 109, 113, 113, 118, 118, 129, 129, 132, 139, 140, 140, 149, 149, 159, 167, 174, 174, 177, 177, 178, 191, 191, 210, 216, 219, 219, 226, 226, 228, 228, 244, 248, 258, 258, 266, 266, 267, 287, 288, 288, 292, 299, 299, 302, 309, 317, 317, 319, 319, 396, 398, 497, 497, 515, 515, 548, 554], "highest_longitudinal_frequency_at_gamma_cm-1": 567, "frequencies_at_zone_boundary_cm-1": {"M": [45, 47, 49, 53, 74, 76, 80, 82, 85, 91, 92, 94, 94, 95, 101, 102, 103, 109, 115, 119, 123, 132, 133, 139, 140, 145, 152, 157, 162, 171, 173, 174, 180, 180, 182, 186, 186, 210, 216, 222, 222, 223, 225, 228, 228, 242, 248, 260, 262, 266, 276, 278, 286, 288, 296, 297, 301, 302, 306, 310, 316, 317, 319, 319, 397, 397, 498, 508, 516, 519, 550, 552], "A": [67, 67, 70, 70, 80, 80, 81, 81, 83, 83, 87, 87, 104, 104, 117, 117, 117, 117, 119, 119, 121, 121, 130, 130, 138, 138, 144, 144, 175, 175, 176, 176, 184, 184, 196, 196, 206, 206, 213, 213, 234, 234, 234, 234, 237, 237, 257, 257, 260, 260, 270, 270, 286, 286, 295, 295, 298, 298, 301, 301, 315, 315, 317, 317, 401, 401, 507, 507, 508, 508, 566, 566], "L": [70, 70, 73, 73, 78, 78, 81, 81, 86, 86, 91, 91, 95, 95, 112, 112, 119, 119, 123, 123, 125, 125, 130, 130, 138, 138, 142, 142, 174, 174, 176, 176, 184, 184, 196, 196, 208, 208, 215, 215, 225, 225, 233, 233, 240, 240, 253, 253, 267, 267, 270, 270, 286, 286, 290, 290, 297, 297, 306, 306, 315, 315, 318, 318, 401, 401, 507, 507, 508, 508, 564, 564]}, "dispersion_cm-1": {"(ζ, 0, 0)": {"ζ = 0": [0, 0, 0, 54, 75, 80, 80, 83, 83, 89, 90, 90, 95, 97, 109, 110, 113, 113, 118, 118, 129, 129, 132, 139, 141, 149, 149, 159, 159, 167, 174, 177, 177, 177, 178, 191, 192, 210, 216, 219, 219, 226, 226, 227, 228, 244, 248, 258, 266, 266, 267, 287, 288, 288, 292, 297, 299, 302, 304, 309, 317, 317, 319, 319, 396, 398, 497, 514, 515, 515, 548, 554], "ζ = 1/4*": [26, 27, 46, 55, 69, 78, 79, 83, 84, 87, 90, 92, 95, 99, 105, 106, 108, 111, 118, 120, 125, 131, 131, 139, 141, 147, 151, 155, 164, 168, 173, 175, 179, 179, 181, 188, 189, 210, 216, 220, 221, 224, 225, 228, 228, 243, 248, 259, 263, 266, 272, 282, 286, 288, 295, 298, 299, 302, 304, 309, 317, 318, 318, 319, 397, 398, 497, 510, 515, 517, 549, 553], "ζ = 1/2": [45, 47, 49, 53, 74, 76, 80, 82, 85, 91, 92, 94, 94, 95, 101, 102, 103, 109, 115, 119, 123, 132, 133, 139, 140, 145, 152, 157, 162, 171, 173, 174, 180, 180, 182, 186, 186, 210, 216, 222, 222, 223, 225, 228, 228, 242, 248, 260, 262, 266, 276, 278, 286, 288, 296, 297, 301, 302, 306, 310, 316, 317, 319, 319, 397, 397, 498, 508, 516, 519, 550, 552]}, "(ζ, ζ, 0)": {"ζ = 0": [0, 0, 0, 54, 75, 80, 80, 83, 83, 89, 90, 90, 95, 97, 109, 110, 113, 113, 118, 118, 129, 129, 132, 139, 141, 149, 149, 159, 159, 167, 174, 177, 177, 177, 178, 191, 192, 210, 216, 219, 219, 226, 226, 227, 228, 244, 248, 258, 266, 266, 267, 287, 288, 288, 292, 297, 299, 302, 304, 309, 317, 317, 319, 319, 396, 398, 497, 514, 515, 515, 548, 554], "ζ = 1/3*": [48, 52, 59, 59, 61, 61, 80, 88, 88, 94, 95, 95, 95, 95, 98, 98, 107, 112, 112, 121, 122, 122, 138, 138, 139, 148, 148, 161, 161, 171, 172, 178, 178, 178, 183, 183, 188, 212, 212, 221, 224, 224, 226, 226, 229, 242, 248, 260, 264, 264, 276, 280, 280, 293, 293, 300, 300, 300, 307, 312, 315, 315, 320, 320, 397, 397, 498, 511, 511, 520, 551, 551], "ζ = 1/2": [45, 47, 49, 53, 74, 76, 80, 82, 85, 91, 92, 94, 94, 95, 101, 102, 103, 109, 115, 119, 123, 132, 133, 139, 140, 145, 152, 157, 162, 171, 173, 174, 180, 180, 182, 186, 186, 210, 216, 222, 222, 223, 225, 228, 228, 242, 248, 260, 262, 266, 276, 278, 286, 288, 296, 297, 301, 302, 306, 310, 316, 317, 319, 319, 397, 397, 498, 508, 516, 519, 550, 552]}, "(0, 0, ζ)": {"ζ = 0": [0, 0, 0, 56, 78, 80, 80, 83, 83, 89, 90, 90, 95, 97, 109, 109, 113, 113, 118, 118, 129, 129, 132, 141, 141, 142, 149, 149, 160, 167, 174, 174, 177, 177, 191, 191, 210, 215, 219, 219, 226, 226, 227, 227, 230, 247, 248, 258, 258, 266, 266, 267, 288, 288, 292, 294, 299, 299, 302, 314, 317, 317, 319, 319, 396, 398, 497, 497, 515, 515, 554, 567], "ζ = 1/4*": [39, 40, 64, 66, 77, 78, 80, 82, 86, 88, 88, 91, 94, 98, 110, 113, 114, 114, 120, 120, 126, 128, 133, 140, 141, 143, 143, 147, 167, 167, 174, 175, 176, 179, 189, 195, 211, 211, 213, 217, 228, 229, 230, 230, 237, 243, 250, 257, 263, 263, 264, 271, 288, 290, 290, 293, 298, 299, 300, 308, 316, 317, 317, 318, 398, 401, 500, 501, 512, 513, 559, 567], "ζ = 1/2": [67, 67, 70, 70, 80, 80, 81, 81, 83, 83, 87, 87, 104, 104, 117, 117, 117, 117, 119, 119, 121, 121, 130, 130, 138, 138, 144, 144, 175, 175, 176, 176, 184, 184, 196, 196, 206, 206, 213, 213, 234, 234, 234, 234, 237, 237, 257, 257, 260, 260, 270, 270, 286, 286, 295, 295, 298, 298, 301, 301, 315, 315, 317, 317, 401, 401, 507, 507, 508, 508, 566, 566]}}, "density_of_states": {"bin_width_cm-1": 40, "percent_of_modes": [1, 8, 18, 13, 11, 12, 9, 17, 0, 2, 1, 0, 6, 1, 1]}, "mean_frequency_cm-1": 218, "mean_frequency_by_element_cm-1": {"Nd": 109, "Cu": 143, "Si": 396, "S": 250}, "debye_temperature_of_the_mean_frequency_K": 418, "widest_gap_cm-1": 96, "branch_groups": [{"branches": 64, "range_cm-1": [0, 320], "kinetic_energy_percent": {"S": 59, "Nd": 28}}, {"branches": 2, "range_cm-1": [396, 401], "kinetic_energy_percent": {"S": 99}}, {"branches": 4, "range_cm-1": [497, 520], "kinetic_energy_percent": {"Si": 62, "S": 38}}, {"branches": 2, "range_cm-1": [548, 567], "kinetic_energy_percent": {"Si": 63, "S": 37}}], "zero_point_energy_meV_per_atom": 40.6, "vibrational_free_energy_meV_per_atom": {"50 K": 40, "100 K": 37, "200 K": 21, "298 K": -5, "600 K": -125, "1000 K": -342}, "vibrational_entropy_J_per_K_mol_atoms": {"50 K": 2.8, "100 K": 9.2, "200 K": 20.8, "298 K": 29.3, "600 K": 45.7, "1000 K": 58.2}, "isochoric_heat_capacity_J_per_K_mol_atoms": {"50 K": 5.8, "100 K": 13.1, "200 K": 19.9, "298 K": 22.3, "600 K": 24.2, "1000 K": 24.7}, "isochoric_specific_heat_at_298_K_J_per_g_K": 0.358, "mean_on_site_force_constant_N_per_m": {"Nd": 121, "Cu": 101, "Si": 308, "S": 136}, "rms_displacement_along_one_axis_at_298_K_Å": {"Nd": 0.083, "Cu": 0.105, "Si": 0.08, "S": 0.087}, "rms_displacement_along_one_axis_at_0_K_Å": {"Nd": 0.035, "Cu": 0.049, "Si": 0.047, "S": 0.05}, "rms_displacement_by_axis_at_298_K_Å": {"Nd": {"c": 0.086, "perpendicular to c": 0.082}, "Cu": {"c": 0.129, "perpendicular to c": 0.09}, "Si": {"c": 0.074, "perpendicular to c": 0.084}, "S": {"c": 0.089, "perpendicular to c": 0.086}}}, "ground_state": {"method": "r²SCAN", "program": "our DFT code", "energy_above_hull_meV_per_atom": 0, "magnetic_order_without_4f_moments": "none"}, "notes_on_the_results": {"notes": ["The zone's boundary is listed only where a wave doubles the cell. The softest mode there has 65% of its kinetic energy on Nd, 23% on S and 10% on Cu, and moves the atoms mostly perpendicular to c."]}, "run_times": {"this_property": ["Our DFT code, r²SCAN single point (24 atoms, 72 k-points): 55 s on 4 vCPUs (AMD EPYC).", "Our DFT code, r²SCAN single point, 108 runs: from 24 s (24 atoms, 72 k-points) to 2.5 min (48 atoms, 36 k-points) on 16 vCPUs (AMD EPYC), summing to 2.4 h.", "Our DFT code, r²SCAN DFPT permittivity and Born charges with their ground state (24 atoms, 45 k-points, 288-point k-mesh for the field's response in a reduced basis): 9.7 min on 16 vCPUs (AMD EPYC).", "phonopy, phonon spectrum and thermal properties from given force constants (24 atoms): 4 s on 4 vCPUs (AMD EPYC).", "phonopy, phonon density of states from given force constants (24 atoms): 3 s on 4 vCPUs (AMD EPYC).", "phonopy, phonon dispersion from given force constants (24 atoms): 2 s on 4 vCPUs (AMD EPYC).", "Together these used 41 vCPU-hours."]}}